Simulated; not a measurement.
{"formula": "Ba4Ge2Te5Se3", "space_group": "P1", "property": "refractive index and optical absorption", "method": {"name": "r²SCAN+rVV10 by independent particles, moved to HSE06's gap, without excitons, local fields, phonons or spin–orbit coupling", "program": "dft", "known_error": "In our tests on 54 crystals with direct gaps over 1.2 eV, it missed the refractive index measured below the gap by 3% on average, while Abbe numbers were about a quarter too high, and absorption near the edge was often only half the measured."}, "notes": ["If p, d or f levels of Te form a band edge, spin–orbit coupling mixes them, which can brighten a weak or forbidden transition, though not one that parity forbids, and can shrink the spread between polarisations.", "The onsets share the error of HSE06's gap. In our tests on 150 semiconductors to which it gave 1 to 4 eV, HSE06 missed the measured gap by 0.3 eV on average, and was up to about 1 eV too narrow in ionic ones.", "The remaining notes are on the crystal's structure and ground state.", "Without spin–orbit coupling, a narrow gap in r²SCAN+rVV10 of a compound of Sb, Te, Hg or Tl can be too wide as well as too narrow.", "With spin–orbit coupling a gap in r²SCAN+rVV10 is usually too narrow, so it needn't be nearer the real one than the gap without."], "caution": "Some of these results are doubtful; see the notes after them.", "values": {"refractive_index_at_long_wavelengths": 2.6, "electronic_permittivity": 6.74, "refractive_index_at_589_nm": 2.94, "refractive_index_at_589_nm_by_polarisation": {"at 18° from a": 2.74, "at 24° from b": 2.92, "along c": 3.16}, "birefringence_at_long_wavelengths": 0.154, "birefringence_at_589_nm": 0.416, "abbe_number": null, "onset_of_direct_absorption_at_1_per_μm_eV": 1.69, "onset_above_band_gap_eV": 0.24, "onset_of_direct_absorption_at_10_per_μm_eV": 2.49, "direct_absorption_at_589_nm_per_μm": 4.5, "efficiency_of_an_ideal_solar_cell_0.5_μm_thick_by_direct_absorption_percent": 25.6}, "structure": {"cell": {"a": 7.325, "b": 7.487, "c": 9.367, "alpha": 108.38, "beta": 90.02, "gamma": 89.92}, "sites": [["Ba", "1a", 0, 0, 0], ["Ba", "1a", -0.0004, 0.9819, 0.504], ["Ba", "1a", 0.5176, 0.5382, 0.3945], ["Ba", "1a", 0.5214, 0.5242, 0.8809], ["Ge", "1a", 0.0112, 0.5478, 0.645], ["Ge", "1a", 0.5101, 0.9772, 0.2456], ["Te", "1a", 0.0059, 0.371, 0.3608], ["Te", "1a", 0.007, 0.3648, 0.8368], ["Te", "1a", 0.2432, 0.7447, 0.1836], ["Te", "1a", 0.5054, 0.1442, 0.5329], ["Te", "1a", 0.5079, 0.1592, 0.0526], ["Se", "1a", 0.2615, 0.7552, 0.7], ["Se", "1a", 0.7586, 0.7565, 0.7], ["Se", "1a", 0.7617, 0.771, 0.1908]], "relaxed_in": "r²SCAN+rVV10", "starting_structure": "a calculated one from the Materials Project"}, "ground_state": {"method": "r²SCAN+rVV10", "program": "dft", "energy_above_hull_meV_per_atom": 14, "magnetic_order": "none"}, "notes_on_the_results": {"notes": ["Every transition is moved up by 0.44 eV, which makes the least direct gap 1.46 eV, as in HSE06. That is also its band gap.", "The transition across r²SCAN+rVV10's least direct gap, at Γ, is weak: its Kane energy 2|p|²/m is 0.56 eV, as a mean over polarisations. The first transition at that point whose mean Kane energy is 1 eV or more lies 2.29 eV higher.", "Some polarisation reaches 1 per μm at 1.48 eV, and at 2.00 eV all of them do, a spread of 0.52 eV. The first polarisation lies at 7° from a and the last at 22° from c, 86° apart.", "Up to 8 eV, the mean ε₂, smoothed by 0.1 eV, has peaks of 3.4 at 3.1 eV and 12 at 5.7 eV.", "Light of 589 nm lies above the direct gap, so the index there is the real part of a complex one, which we haven't tested and which can change fast with the wavelength. The mean index rises by 0.1746 from 656 to 486 nm, for an Abbe number of 11.1, which doesn't count, since the crystal absorbs at or near those wavelengths.", "Sunlight (AM1.5G) offers 30.6 mA/cm² above the band gap of 1.46 eV, of which a film 500 nm thick on a mirror, with no reflection at its front, absorbs 24.1. With only the radiative loss of a perfect absorber with that gap, a film's efficiency would be 25.6%.", "Spin–orbit coupling, which is left out, narrows the least direct gap by 0.15 eV, and may move the onsets by as much."]}, "run_times": {"this_property": ["HSE06 single point with band energies (14 atoms, 36 k-points, bands at 5 k-points): 65 s on 32 vCPUs (AMD EPYC).", "r²SCAN+rVV10 single point with independent-particle optics (14 atoms, 36 k-points, 18-point k-mesh for the optics, 202 bands, k·p interpolation between the k-points): 45 s on 16 vCPUs (AMD EPYC).", "r²SCAN+rVV10 single point with independent-particle optics (14 atoms, 36 k-points, 1 k-point for the optics, 44 empty bands): 40 s on 16 vCPUs (AMD EPYC).", "Together these used 57 vCPU-minutes."]}}